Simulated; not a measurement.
{"formula": "RbYCu2Sb2", "space_group": "P-3m1", "property": "optical response and colour of a metal", "method": {"name": "r²SCAN+rVV10", "program": "dft", "known_error": "In our tests on 21 metals, its reflectance near 633 nm missed the measured one by 4 percentage points in the median, but by 19 to 28 in copper, TiN and AuAl₂, and in an earlier test by 38 in VN."}, "notes": ["The spectrum is that of independent particles, without local fields or spin–orbit coupling. The free electrons' damping isn't calculated, but taken as 0.1 eV. The transitions between bands are smeared by 0.1 eV, and their lifetimes, which would smooth peaks and dips, are left out.", "A reflectance is a flat surface's at normal incidence, and the colour is that of its mirror reflection in daylight. They and ε are means over polarisations. The film is free-standing and has that mean ε, and the sunlight is AM1.5G. The sphere is far smaller than the wavelength, and a value for a range is a mean over photon energy. The dip is the lowest clear local minimum from 390 to 750 nm, and its place is only rough.", "r²SCAN+rVV10 puts the filled d bands of Cu too high, so any transitions from them begin too low, in a true metal by some tenths of an eV.", "The lowest plasmon is taken as the first energy at which ε₁ rises through zero with an ε₂ under 2, or under 5 if that zero is sharp. The strongest peak of energy loss can lie far higher."], "structure": {"cell": {"a": 4.409, "c": 9.337}, "sites": [["Rb", "1a", 0, 0, 0], ["Y", "1b", 0, 0, 0.5], ["Cu", "2d", "1/3", "2/3", 0.3174], ["Sb", "2d", "1/3", "2/3", 0.7097]], "relaxed_in": "r²SCAN+rVV10", "starting_structure": "a calculated one from the Alexandria database"}, "values": {"unscreened_plasma_energy_of_free_electrons_eV": 2.14, "least_unscreened_plasma_energy_over_polarisations_eV": 0.29, "polarisation_of_plasmon_and_onset": "across c", "lowest_plasmon_eV": 0.73, "interband_onset_eV": null, "width_of_clear_window_above_plasmon_eV": 0.31, "reflectance_percent": {"450 nm": 40, "550 nm": 40, "633 nm": 45, "650 nm": 45}, "permittivity_at_633_nm": {"ε1": 9.6, "ε2": 15}, "dip_in_reflectance": {"wavelength_nm": 420, "reflectance_percent": 33}, "interband_ε2": {"0.5 eV": 0.99, "0.75 eV": 0.15, "1 eV": 1.0, "1.25 eV": 2.5, "1.5 eV": 5.1, "2 eV": 15, "3 eV": 8.6, "5 eV": 7.7}, "colour_CIELAB": {"L*": 70, "a*": 5, "b*": 3, "C*": 5}, "sunlight_absorbed_by_an_opaque_piece_percent": 62, "daylight_through_a_10_nm_film_percent": 35, "width_of_hyperbolic_range_eV": 0.38, "absorption_of_a_small_sphere_in_water_um2_per_um3": {"400 to 700 nm": 14, "700 to 1350 nm": 1.7}, "mean_interband_ε2_from_800_to_2500_nm": 1.7}, "ground_state": {"method": "r²SCAN+rVV10", "program": "dft", "energy_above_hull_meV_per_atom": 8, "magnetic_order": "none"}, "notes_on_the_results": {"notes": ["The free electrons' plasma energy is 2.14 eV (2.6 across c and 0.3 along c). The plasmon is given for light polarised across c, where the crystal conducts best. With the transitions between bands, the lowest plasmon lies at 0.73 eV, where that polarisation's ε₁ rises through zero and ε₂, with the free electrons' part, is 1.7. By axis, the lowest plasmons are: 0.73 eV across c and none under 8 eV (a zero at 2.87 eV is too damped) along c.", "Up to 8 eV, the mean ε₂ of the transitions between bands has local peaks of 15 at 1.9 eV, 14 at 2.6 eV, 11 at 3.2 eV and 11 at 3.9 eV. For light polarised across c, the ε₂ of the transitions between bands is already over 1 at 0.3 eV, the lowest energy that is looked at, so no onset is given. But it falls under 1 higher up. Counting only energies below 5 eV, it stays there longest from 0.52 eV, and that stretch ends at 1.04 eV. It stays under 1 from the plasmon up to 1.04 eV, which is a clear window of 0.31 eV.", "At 633 nm, depending on the polarisation, it reflects 48% across c and 39% along c, a contrast of 10 points by the unrounded values.", "Between 0.5 and 5 eV, a small sphere of it in water absorbs with its most prominent peak at 0.67 eV, where its cross-section for each volume is 21 μm² per μm³ and ε is −3.1 + 2.2i for the polarisation that absorbs most. By 5 eV that cross-section has risen further, to 57. The sphere's plasmon needs ε₁ near −3.5 and a small ε₂.", "From 0.3 eV, the lowest energy that is looked at, to 0.68 eV the crystal is hyperbolic: ε₁ is negative for one polarisation and positive for another, and in both larger in size than ε₂. The loss matters least at 0.52 eV, where ε is −17 + 5.4i across c and 11 + 0.06i along c. Its upper end is set by the negative ε₁, and just beyond it ε is −2.0 + 2.0i across c."]}, "run_times": {"this_property": ["r²SCAN+rVV10 single point with independent-particle optics (6 atoms, 450 k-points, 94 bands, k·p interpolation between the k-points): 85 s on 4 vCPUs (Intel Xeon)."]}}